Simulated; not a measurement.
{"formula": "NaNbSe2", "space_group": "P6_3/mmc", "property": "Seebeck coefficient against doping and temperature", "of": {"carriers": "electrons"}, "method": {"name": "Boltzmann equation at a constant relaxation time, on HSE06's bands with spin–orbit coupling, as our own script fitted them to its levels and r²SCAN's", "program": "The DFT code and BoltzTraP2 26.3.1", "known_error": "In our tests on 16 doped crystals with gaps under 1 eV in r²SCAN, it missed 66 measured coefficients by 20 μV/K in the median, and nine in ten by under 70. Our checks add no k-points between the lines that a note describes, so a value can occasionally be off by several times what they show, above all where many bands cross near an edge, as in a supercell."}, "notes": ["Each mass is that of one parabolic band with as many electrons and the same conductivity or Seebeck coefficient. Those are of the electrons alone, and count the undoped crystal's own among them.", "The values without an axis are for grains of all orientations side by side.", "While one sign of carrier conducts, the coefficient depends on how the relaxation time changes with energy, and not on its length. The second set of values has scattering in proportion to the density of states, which in doped crystals missed measurements by more, nearly always falling short, and sometimes had the wrong sign.", "The highest power factor is sought among the dopings of 10¹⁷ to 10²¹ per cm³ that give the coefficient the carriers' own sign, and leave the Fermi level within 0.5 eV of the gap.", "Doping only moves the Fermi level in the static crystal's bands, which is crude at 10²¹ per cm³. Phonon drag and polarons are left out, and whether the crystal can be so doped or so heated isn't calculated."], "caution": "Some of these results are doubtful; see the notes after them.", "values": {"net_doping_per_cm3": [1e+18, 1e+19, 1e+20, 1e+21], "seebeck_coefficient_microvolt_per_K": {"300 K": [-579, -381, -195, -62], "600 K": [-674, -476, -282, -111], "900 K": [-533, -525, -331, -147]}, "seebeck_coefficient_with_scattering_by_density_of_states_microvolt_per_K": {"300 K": [-526, -329, -144, -44], "600 K": [-619, -422, -229, -80], "900 K": [-295, -470, -281, -108]}, "seebeck_coefficient_by_axis_microvolt_per_K": {"a": {"300 K": [-577, -380, -193, -62], "600 K": [-673, -475, -281, -112], "900 K": [-455, -525, -333, -153]}, "c": {"300 K": [-580, -383, -196, -63], "600 K": [-676, -478, -283, -109], "900 K": [-619, -524, -329, -142]}}, "conductivity_over_relaxation_time_1e18_per_ohm_m_s": {"300 K": [0.05, 0.5, 4.9, 43], "600 K": [0.046, 0.46, 4.6, 42], "900 K": [0.057, 0.43, 4.3, 40]}, "conductivity_over_relaxation_time_by_axis_1e18_per_ohm_m_s": {"a": {"300 K": [0.038, 0.38, 3.7, 32], "600 K": [0.035, 0.34, 3.4, 31], "900 K": [0.045, 0.32, 3.2, 30]}, "c": {"300 K": [0.075, 0.74, 7.3, 67], "600 K": [0.07, 0.7, 6.9, 64], "900 K": [0.08, 0.65, 6.4, 59]}}, "undoped_seebeck_coefficient_microvolt_per_K": {"600 K": null, "900 K": null}, "undoped_seebeck_coefficient_with_scattering_by_density_of_states_microvolt_per_K": {"600 K": 420, "900 K": 255}, "undoped_seebeck_coefficient_by_axis_microvolt_per_K": {"a": {"600 K": 115, "900 K": 112}, "c": {"600 K": null, "900 K": null}}, "undoped_conductivity_over_relaxation_time_1e18_per_ohm_m_s": {"600 K": 0.00081, "900 K": 0.037}, "undoped_conductivity_over_relaxation_time_by_axis_1e18_per_ohm_m_s": {"a": {"600 K": 0.00073, "900 K": 0.034}, "c": {"600 K": 0.00098, "900 K": 0.041}}, "undoped_carriers_of_each_sign_per_cm3": {"600 K": 9100000000000000.0, "900 K": 4.4e+17}, "fermi_level_above_the_conduction_band_bottom_eV": {"300 K": [-0.11, -0.05, 0.02, 0.16], "600 K": [-0.28, -0.16, -0.03, 0.15], "900 K": [-0.45, -0.29, -0.1, 0.13]}, "conductivity_mass_in_electron_masses": {"300 K": [0.56, 0.56, 0.57, 0.65], "600 K": [0.61, 0.61, 0.62, 0.67], "900 K": [0.65, 0.66, 0.66, 0.71]}, "seebeck_mass_in_electron_masses": {"300 K": [1.9, 1.9, 2.0, 2.1], "600 K": [2.0, 2.0, 2.0, 2.0], "900 K": [2.0, 2.0, 2.0, 2.0]}, "highest_power_factor_over_relaxation_time_1e10_W_per_m_K2_s": {"300 K": 21, "600 K": 55, "900 K": 86}, "doping_at_that_power_factor_per_cm3": {"300 K": 3e+20, "600 K": 6e+20, "900 K": 9e+20}, "seebeck_coefficient_at_that_power_factor_microvolt_per_K": {"300 K": -119, "600 K": -147, "900 K": -158}, "gap_of_these_bands_eV": 0.97}, "structure": {"cell": {"a": 3.565, "c": 14.838}, "sites": [["Na", "2a", 0, 0, 0], ["Nb", "2b", 0, 0, 0.25], ["Se", "4f", "1/3", "2/3", 0.1395]], "relaxed_in": "r²SCAN", "starting_structure": "a calculated one from the Materials Project"}, "ground_state": {"method": "r²SCAN", "program": "dft", "energy_above_hull_meV_per_atom": 0, "magnetic_order": "none"}, "notes_on_the_results": {"notes": ["The bands are r²SCAN's, corrected by a fit to HSE06's own levels at 40 k-points. Near the edges the fit misses a point that is left out of it by about 2 meV, on average.", "The bands have a gap of 0.97 eV. HSE06 was made self-consistent on a thin k-mesh, which can widen a narrow gap by about 0.05 eV.", "The sums count the calculated bands' states within 1.2 eV of the band edges, with BoltzTraP2's limit on the Fermi function's argument (fd._FD_XMAX) set to 60. For the second set, our script finds the mean squared velocity at each energy in bins of 0.005 meV, on up to eight randomly shifted k-meshes.", "BoltzTraP2 interpolated the bands from 312 k-points that symmetry leaves distinct, and misses further points near the edges by about 1 meV. The crystal's lattice planes lie up to 14.8 Å apart, so each k-point near a band edge was put on a line of 12 across the zone, at right angles to those planes. As a check, the sums were repeated with lines of half as many, and with a Fourier series that is smoother from one line to the next, each time with other random shifts. That changes the given tables of Seebeck coefficients and conductivities by 4% or less, with a coefficient's size taken as at least 86 μV/K and at most 500. Any that it changes by over 5%, or doesn't give, is null, as is an axis's coefficient wherever its conductivity is. So is any mass or power factor that rests on one, or itself changes by over 10%, or whose best doping isn't settled.", "The undoped crystal's own electrons and holes change the coefficient by 10 μV/K or more up to 10¹⁸ per cm³ at 900 K, and the second set's often at heavier doping and lower temperature too. Those values hang on the gap, and on giving electrons and holes the same relaxation time.", "The undoped values hang on the gap, and the coefficient above all on the assumption that electrons and holes have the same relaxation time. At 600 K they hold only for a perfect crystal, since a real one's defects can outnumber so few carriers. At 300 K so few carriers cross the gap that they aren't given.", "The remaining notes are on the crystal's structure and ground state.", "At its size, the gap in r²SCAN is typically 20 to 40% too narrow, by our tests, and can be under half the real one."]}, "run_times": {"this_property": ["r²SCAN+SOC single point with band energies, 4 runs (8 atoms, 128 k-points): from 9 s (bands at 18 k-points) to 21 s (bands at 103 k-points) on 16 vCPUs (AMD EPYC), summing to 49 s.", "r²SCAN+SOC single point with band energies (8 atoms, 128 k-points, bands at 10 k-points): 17 s on 4 vCPUs (AMD EPYC).", "Gaussian-process model of a hybrid's correction to the bands, 3 runs: 1 s each on 4 vCPUs (AMD EPYC), summing to 3 s.", "HSE06+SOC single point with band energies, 3 runs (8 atoms, 50 k-points, light settings): from 96 s (bands at 9 k-points) to 1.9 min (bands at 12 k-points) on 16 vCPUs (AMD EPYC), summing to 5.2 min.", "r²SCAN+SOC single point with band energies, 2 runs (8 atoms, 128 k-points): 20 s (bands at 96 k-points) and 23 s (bands at 95 k-points) on 16 vCPUs (Intel Xeon).", "BoltzTraP2, band interpolation and Boltzmann transport, 3 runs (8 atoms, 6 bands): from 9 s (210 irreducible k-points) to 12 s (312 irreducible k-points) on 4 vCPUs (AMD EPYC), summing to 30 s.", "Together these used 1.9 vCPU-hours."]}}